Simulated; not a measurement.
{"material": "amorphous Si₆₆Al₂₆La₈ oxynitride with 56% N", "family": "silicate glasses and oxynitrides", "design": {"base": "Si", "second": "La", "second_percent": 8, "third": "Al", "third_percent": 26, "fourth": null, "fourth_percent": 0, "nitrogen": 56}, "nominal_atomic_percent": {"Al": 10.7, "La": 3.29, "N": 32.95, "O": 25.89, "Si": 27.16}, "method": "One cell of this glass, which learned potentials quenched from the melt and DFT then relaxed. One cell's values scatter about the glass's. Springs kept the hot anions from pairing. So fast a quench leaves more disorder than a real glass has, and the composition may really crystallise or unmix. VASP then calculated the cells in r²SCAN+rVV10 at one k-point, without spin. A cell counts as relaxed if no force is over 0.15 eV/Å. A learned potential proposes how the ions follow a strain or a field, and directions in which it slides are pinned. That can leave one cell's modulus a fifth too high. The moduli are Voigt's averages, an upper bound. Neighbours are counted within 1.32 times the cation's usual distance to its three nearest anions, and their means are over the cations. The mean bond length averages each kind of bond's median. The formation energy is from the elements' crystals and molecules, whose runs had their own cutoff and k-meshes, with no correction. The electrons' responses are plain r²SCAN's. The spectrum is of independent electrons on a finer mesh, with the empty bands raised by HSE06's shift. Tauc's line is fitted where α is 30,000 to 200,000 per cm, and no gap is given where it ends well below the cells' lowest transitions. The index is at 633 nm, from ε∞ in a finite field, with that spectrum's dispersion.", "check_against_measurements": {"summary": "Against measurements on dense films and bulk glasses of oxides and oxynitrides, this method's mean error, and its root-mean-square error in a change, were: density 1% low and 5% (45 cases); Young's modulus 18% low and 21% (29 cases); index 1% high and 3% (34 cases); dielectric constant κ 3% low and 37% (76 cases); Tauc gap 13% low and 23% (31 cases, and 1 with no value). Over amorphous materials of all sorts, they were 1% high and 2% for 50 bond lengths, and 1% high and 13% for 53 coordination numbers. No formation energy or thermal conductivity was compared.", "properties": {"density": {"bar": "met", "least_change_taken_as_resolved": "12%"}, "Young's modulus": {"bar": "missed, with an error in a change of 21% (23% among films), against a bar of 11% and 64% for predicting no change", "least_change_taken_as_resolved": "26%"}, "refractive index": {"bar": "missed, with an error in a change of 4.1% among films, against a bar of 3.5% and 19% for predicting no change", "least_change_taken_as_resolved": "7%"}, "dielectric constant κ": {"bar": "missed, with an error in a change of 37% (45% among films), against a bar of 15% and 90% for predicting no change", "least_change_taken_as_resolved": "45%"}, "Tauc gap": {"bar": "missed, with an error in a change of 23%, against a bar of 9% and 39% for predicting no change", "least_change_taken_as_resolved": "26%"}, "mean bond length": {"bar": "missed, with an error in a change of 2.7% among films, against a bar of 2% and 22% for predicting no change", "least_change_taken_as_resolved": "4%"}, "mean coordination number": {"bar": "missed, with an error in a change of 13% (15% among films), against a bar of 10% and 69% for predicting no change", "least_change_taken_as_resolved": "17%"}}}, "atoms_in_the_cell": {"Al": 10, "La": 3, "N": 31, "O": 25, "Si": 26}, "density_g_per_cm3": 3.302, "youngs_modulus_gpa": 178.843, "mean_coordination": 4.385, "mean_bond_length_angstrom": 1.883, "formation_energy_ev_per_atom": -2.027, "static_dielectric_constant": 9.034, "refractive_index": 1.872, "tauc_gap_ev": 4.882, "bulk_modulus_gpa": 125.669, "shear_modulus_gpa": 70.812, "electronic_dielectric_constant": 3.429, "hse06_gap_between_levels_at_gamma_ev": 4.046, "failures": [], "structure_from_the_learned_potential": {"cubic_cell_side_angstrom": 10.43, "positions_angstrom": {"Al": [[1.705, 1.988, 10.325], [7.722, 3.735, 4.621], [6.197, 4.168, 1.989], [8.474, 6.036, 1.17], [9.756, 8.188, 3.58], [1.853, 5.377, 7.678], [9.251, 7.9, 6.367], [5.135, 2.143, 5.763], [3.279, 6.985, 0.471], [9.704, 0.027, 7.808]], "La": [[3.633, 1.584, 2.612], [6.665, 9.685, 5.375], [5.752, 1.301, 9.516]], "N": [[1.014, 7.42, 3.563], [3.868, 3.213, 4.915], [0.536, 9.487, 8.823], [8.426, 9.363, 7.002], [3.051, 8.96, 7.49], [1.605, 6.862, 8.728], [1.953, 5.591, 0.647], [4.007, 8.381, 5.015], [8.406, 7.719, 4.806], [1.673, 1.701, 4.085], [9.34, 1.696, 1.138], [4.599, 7.625, 9.763], [9.621, 6.391, 10.19], [8.03, 4.242, 1.116], [6.703, 1.886, 4.937], [0.209, 2.123, 9.245], [4.514, 6.016, 4.497], [2.126, 4.868, 3.487], [7.457, 7.803, 9.121], [6.225, 7.967, 3.272], [7.605, 0.056, 2.701], [7.104, 5.154, 3.564], [2.162, 2.266, 7.037], [1.501, 8.118, 0.711], [10.072, 10.05, 3.47], [3.599, 7.523, 2.221], [5.776, 9.611, 8.041], [8.609, 2.668, 3.42], [3.942, 0.721, 5.556], [8.257, 0.288, 9.165], [0.377, 4.256, 7.424]], "O": [[10.39, 4.308, 2.02], [3.31, 2.104, 9.477], [9.765, 9.61, 0.885], [6.16, 2.335, 2.245], [1.635, 9.865, 5.422], [6.706, 6.445, 0.842], [9.076, 6.385, 7.359], [8.717, 7.177, 2.458], [1.77, 0.374, 0.522], [5.01, 10.226, 2.716], [4.476, 4.264, 2.45], [4.766, 6.979, 7.19], [0.518, 8.053, 6.593], [4.963, 2.468, 7.544], [2.206, 9.77, 2.904], [8.316, 4.17, 6.166], [6.367, 9.122, 0.692], [3.244, 4.475, 8.149], [5.757, 3.719, 0.048], [2.341, 6.148, 5.96], [2.061, 2.976, 1.327], [10.331, 5.584, 5.153], [7.529, 5.169, 8.941], [7.854, 2.667, 9.38], [10.002, 1.453, 6.824]], "Si": [[3.799, 4.585, 3.887], [3.189, 9.661, 5.874], [2.053, 8.199, 2.43], [9.257, 0.198, 2.077], [0.872, 6.638, 10.271], [7.217, 1.671, 3.31], [1.59, 4.462, 1.86], [1.171, 0.102, 4.003], [3.423, 2.896, 8.037], [6.22, 7.664, 10.33], [7.51, 6.793, 3.66], [0.52, 2.532, 7.571], [1.316, 6.015, 4.466], [4.544, 8.335, 8.181], [1.432, 8.364, 7.897], [6.308, 9.425, 2.281], [2.668, 2.008, 5.407], [9.09, 1.635, 9.848], [8.495, 6.47, 8.924], [9.168, 3.221, 1.947], [4.582, 7.51, 3.573], [7.475, 9.359, 8.412], [9.625, 4.974, 6.509], [7.265, 4.035, 10.039], [3.905, 6.847, 5.833], [0.792, 9.584, 0.077]]}}, "structure_relaxed_by_dft": {"cubic_cell_side_angstrom": 10.422, "positions_angstrom": {"Al": [[1.715, 1.989, 10.322], [7.704, 3.721, 4.63], [6.19, 4.156, 1.984], [8.473, 6.024, 1.171], [9.739, 8.18, 3.585], [1.865, 5.379, 7.672], [9.242, 7.889, 6.359], [5.134, 2.149, 5.767], [3.277, 6.973, 0.47], [9.691, 0.026, 7.788]], "La": [[3.629, 1.588, 2.604], [6.624, 9.675, 5.362], [5.771, 1.301, 9.531]], "N": [[1.009, 7.42, 3.564], [3.868, 3.209, 4.908], [0.524, 9.482, 8.813], [8.41, 9.356, 6.984], [3.049, 8.944, 7.48], [1.613, 6.863, 8.719], [1.959, 5.584, 0.642], [4.019, 8.382, 5.018], [8.379, 7.704, 4.809], [1.672, 1.703, 4.091], [9.332, 1.694, 1.141], [4.591, 7.622, 9.759], [9.617, 6.373, 10.176], [8.016, 4.232, 1.112], [6.693, 1.882, 4.927], [0.219, 2.143, 9.245], [4.509, 6.017, 4.486], [2.126, 4.864, 3.483], [7.449, 7.8, 9.113], [6.223, 7.963, 3.264], [7.6, 0.05, 2.697], [7.094, 5.139, 3.561], [2.173, 2.263, 7.049], [1.497, 8.111, 0.708], [10.059, 10.043, 3.477], [3.59, 7.517, 2.215], [5.772, 9.6, 8.029], [8.594, 2.671, 3.416], [3.947, 0.724, 5.56], [8.26, 0.29, 9.153], [0.388, 4.26, 7.414]], "O": [[10.377, 4.322, 2.013], [3.322, 2.103, 9.492], [9.75, 9.603, 0.882], [6.152, 2.313, 2.224], [1.641, 9.86, 5.423], [6.705, 6.437, 0.843], [9.071, 6.381, 7.353], [8.712, 7.165, 2.459], [1.753, 0.377, 0.526], [5.003, 10.213, 2.725], [4.472, 4.256, 2.44], [4.778, 6.972, 7.185], [0.511, 8.048, 6.583], [4.971, 2.472, 7.544], [2.203, 9.768, 2.905], [8.308, 4.162, 6.168], [6.359, 9.125, 0.684], [3.251, 4.475, 8.156], [5.748, 3.706, 0.034], [2.342, 6.142, 5.953], [2.049, 2.974, 1.333], [10.318, 5.58, 5.146], [7.519, 5.167, 8.928], [7.861, 2.667, 9.373], [10.008, 1.459, 6.821]], "Si": [[3.798, 4.578, 3.884], [3.193, 9.66, 5.877], [2.046, 8.197, 2.425], [9.252, 0.197, 2.078], [0.875, 6.628, 10.256], [7.21, 1.663, 3.304], [1.592, 4.465, 1.856], [1.167, 0.107, 4.006], [3.437, 2.894, 8.048], [6.212, 7.656, 10.321], [7.497, 6.779, 3.657], [0.531, 2.541, 7.573], [1.312, 6.011, 4.459], [4.541, 8.329, 8.179], [1.427, 8.362, 7.889], [6.305, 9.419, 2.278], [2.664, 2.009, 5.411], [9.097, 1.634, 9.842], [8.486, 6.469, 8.916], [9.162, 3.222, 1.947], [4.576, 7.513, 3.564], [7.468, 9.359, 8.402], [9.619, 4.968, 6.506], [7.258, 4.031, 10.022], [3.912, 6.842, 5.828], [0.783, 9.572, 0.074]]}}, "run_times": ["melt and quench on the learned potential PET-MAD-S 1.6 (with VASP's single points, to correct its pressure), 6 runs (95 to 102 atoms): 6,116 to 9,518 s each on 4 vCPUs (AMD EPYC).", "r²SCAN+rVV10 relaxation in VASP, 6 runs (95 to 102 atoms): 260 to 671 s each on 16 vCPUs (AMD EPYC, Intel Xeon).", "r²SCAN response to a field in VASP, 4 runs (95 to 102 atoms): 746 to 1,733 s each on 16 vCPUs (AMD EPYC, Intel Xeon).", "r²SCAN+rVV10 force constants in VASP, 4 runs (95 to 102 atoms): 456 to 611 s each on 16 vCPUs (AMD EPYC, Intel Xeon).", "r²SCAN+rVV10 elastic constants in VASP, 6 runs (95 to 102 atoms): 658 to 1,317 s each on 16 vCPUs (AMD EPYC).", "HSE06 levels in VASP, 4 runs (95 to 102 atoms): 156 to 240 s each on 16 vCPUs (AMD EPYC).", "r²SCAN optical spectrum in VASP, 4 runs (95 to 102 atoms): 474 to 684 s each on 16 vCPUs (AMD EPYC)."]}